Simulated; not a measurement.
{"formula": "Na5AgSi2S7", "space_group": "C2/c", "property": "relaxed structure and formation energy", "method": {"name": "r²SCAN", "program": "dft", "known_error": "On compounds other than oxides and halides in our tests, it missed measured formation enthalpies by 0.06 eV per atom and volumes by 1.6% on average. Its competing phases and elements may have used any of our builds. Put on one zero, their energies agreed within 0.13 meV per atom in nine of ten, but about one magnetic run in fifty ended in another state."}, "notes": ["A learned potential took the relaxation's first steps, and DFT finished it. No distortion of lower symmetry was looked for, except any that an order of spins or orbitals brings, so the crystal may be unstable against one.", "The hull is built from a list of measured and predicted phases of these elements, in the same method. Most of those were relaxed by a learned potential and then loosely by DFT, which in a few left the potential's cell as it was.", "In our tests the cohesive energies of 22 transition metals missed by 0.4 eV per atom on average, and a compound carries its elements' errors in proportion.", "A label such as Na1 counts that element's sites, in the structure's order.", "The formation energy is relative to bcc Na, fcc Ag, diamond Si and orthorhombic S₈.", "Our list of phases has no other structure of this formula, so none was compared.", "r²SCAN puts Cu's and Ag's filled d levels too high, so such a compound's gap is typically 0.6 to 1.1 eV too narrow, and can close."], "values": {"formation_energy_eV_per_atom": -1.123, "energy_above_hull_meV_per_atom": 0, "cohesive_energy_eV_per_atom": 3.67, "band_gap_eV": 2.94, "gap_is_direct": false, "least_direct_gap_eV": 3.02, "density_g_per_cm3": 2.57, "volume_Å3_per_atom": 21.72, "magnetic_order": "none", "dimensions_of_bonding": 3, "is_polar": false, "nearest_neighbours_Å": {"Si–S": 2.11, "Ag–S": 2.58, "Na–S": 2.77}, "neighbours": {"Na1 and Na2": "6 S at 2.79 to 3.11 Å", "Na3": "6 S (4 at 2.77 to 2.88 and 2 at 3.44 to 3.59 Å) [2 more S at 4.07 to 4.15 Å]", "Ag": "4 S (2 at 2.58 and 2 at 2.65 Å) [AgS₄, with angles of 83, 102, 103 and 136°]", "Si": "4 S (1 at 2.11, 2 at 2.12 and 1 at 2.19 Å) [SiS₄ tetrahedron, angles 100 to 113°]", "S1": "2 Si at 2.19 Å (117° apart) and 4 Na (2 at 3.11 and 2 at 3.44 Å)", "S2": "1 Si at 2.11 Å, 1 Ag at 2.58 Å and 4 Na at 2.84 to 3.07 Å", "S3": "1 Si at 2.12 Å, 1 Ag at 2.65 Å and 4 Na (3 at 2.77 to 2.90 and 1 at 3.59 Å)", "S4": "1 Si at 2.12 Å and 5 Na at 2.79 to 2.90 Å"}, "shortest_distances_of_other_pairs_Å": {"Na–Si": 3.37, "Na–Ag": 3.67, "Si–Si": 3.74, "Na–Na": 3.86, "Ag–Si": 3.9}, "lowest_mixture_of_other_formulas": [{"formula": "Na6Si2S7", "space_group": "C2/c", "share_of_atoms": 0.625, "formation_energy_eV_per_atom": -1.249, "structure_is_by_analogy": true}, {"formula": "Na2SiS3", "space_group": "P2_1/c", "share_of_atoms": 0.25, "formation_energy_eV_per_atom": -1.194, "structure_is_by_analogy": true}, {"formula": "Ag8SiS6", "space_group": "Pna2_1", "share_of_atoms": 0.125, "formation_energy_eV_per_atom": -0.295, "structure_is_from": "the Materials Project"}], "energy_above_that_mixture_meV_per_atom": -7}, "structure": {"cell": {"a": 9.081, "b": 10.108, "c": 14.634, "beta": 103.98}, "sites": [["Na", "4a", 0, 0, 0], ["Na", "8f", 0.1213, 0.3546, 0.0828], ["Na", "8f", 0.2467, 0.2213, 0.3604], ["Ag", "4e", 0, 0.9135, 0.25], ["Si", "8f", 0.1581, 0.4249, 0.8589], ["S", "4e", 0, 0.4621, 0.25], ["S", "8f", 0.066, 0.2446, 0.8923], ["S", "8f", 0.1388, 0.1091, 0.1841], ["S", "8f", 0.1937, 0.4362, 0.4704]], "relaxed_in": "r²SCAN", "before_relaxation": {"source": "a guess, made by putting other elements into another crystal's structure, and relaxing or resizing it with learned potentials", "space_group": "C2/c", "cell": {"a": 9.1, "b": 10.106, "c": 14.613, "beta": 103.91}, "sites": [["Na", "4a", 0, 0, 0], ["Na", "8f", 0.1209, 0.3539, 0.0821], ["Na", "8f", 0.2469, 0.2224, 0.3606], ["Ag", "4e", 0, 0.9146, 0.25], ["Si", "8f", 0.1579, 0.4242, 0.8593], ["S", "4e", 0, 0.4631, 0.25], ["S", "8f", 0.0654, 0.2435, 0.8925], ["S", "8f", 0.1393, 0.1095, 0.1841], ["S", "8f", 0.1934, 0.4361, 0.4708]]}}, "notes_on_the_results": {"notes": ["Through its 6 S, Na1 shares edges with 8 Na, 2 Ag and 2 Si, and corners with 4 Na (Na–S–Na 173 to 175°) and 2 Si. Through its 6 S, Na2 shares a face with 1 Na, edges with 6 Na and 3 Si, and corners with 5 Na (Na–S–Na 86 to 176°), 3 Ag and 1 Si. Through its 6 S, Na3 shares faces with 2 Na, edges with 5 Na, 1 Ag and 1 Si, and corners with 4 Na (Na–S–Na 86 to 176°), 1 Ag and 5 Si. Through its 4 S, Ag shares edges with 4 Na, and corners with 8 Na and 4 Si. Through its 4 S, Si shares edges with 5 Na, and corners with 7 Na, 2 Ag and 1 Si (Si–S–Si 117°).", "The relaxed crystal is itself among the listed phases, one built by analogy with a form of Na₅AgGe₂S₇.", "No moments survive from a start with parallel spins.", "The band gap is indirect, from the zone-boundary point k = (0, 1, 0) to Γ. The least direct gap lies at Γ. Here k is in the reciprocal axes of the conventional cell."]}, "run_times": {"relaxation_and_ground_state": ["The learned potential PET-MAD, first guess at the structure, which DFT may not use (30 atoms): 14 s on 4 vCPUs (Intel Xeon).", "r²SCAN single point, 2 runs (30 atoms): 13 s (18 k-points, spin-polarised) and 13 s (72 k-points) on 16 vCPUs (Intel Xeon).", "r²SCAN relaxation (30 atoms, 18 k-points, 6 steps): 17 s on 16 vCPUs (Intel Xeon).", "r²SCAN single point with band energies, 2 runs (30 atoms, 18 k-points): 5 s (bands at 10 k-points) and 17 s (bands at 51 k-points) on 16 vCPUs.", "Together these used 18 vCPU-minutes."]}}